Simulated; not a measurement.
{"formula": "MgAu2Ga2", "space_group": "P6_3/mmc", "property": "Mössbauer parameters", "of": {"nucleus": "197Au"}, "method": {"name": "r²SCAN", "program": "dft", "known_error": "Those of linear gold(I) were 11 to 38% too small, and those of square-planar gold(III) up to 1.9 mm/s off, most of all where the measured one is near zero."}, "notes": ["Spin–orbit coupling is left out, which can move the gradients at and beside Au. In our tests it moved some heavy elements' by next to nothing, and Bi's in Bi₂Se₃ by over half.", "The line was fitted to shifts from −1.47 to +2.45 mm/s, so one outside that range may be further off."], "structure": {"cell": {"a": 4.313, "c": 12.184}, "sites": [["Mg", "2b", 0, 0, 0.25], ["Au", "4f", "1/3", "2/3", 0.1348], ["Ga", "4f", "1/3", "2/3", 0.5782]], "relaxed_in": "r²SCAN", "starting_structure": "a calculated one, made by putting other elements into a structure from the Materials Project or the Crystallography Open Database and relaxing it with the learned potential PET-OMat"}, "values": {"sites": {"Au": {"isomer_shift_mm_per_s": null, "quadrupole_splitting_mm_per_s": -0.17}}}, "ground_state": {"method": "r²SCAN", "program": "dft", "energy_above_hull_meV_per_atom": 22, "magnetic_order": "none"}, "notes_on_the_results": {"notes": ["The parameters are for atoms at rest. Velocities are for the γ ray of 77.3 keV. The splitting has the sign of eQVzz, for the ground level's tabulated quadrupole moment Q of +547 mb (Stone, IAEA, INDC(NDS)-0833, 2021).", "At Au the isomer shift comes out as +5.04 mm/s.", "At Au, a coarser mesh of k-points changes the quadrupole splitting by 0.05 mm/s.", "So its gradient, in 10²¹ V/m², isn't given as a value: Vzz = −1.57 along c (along its bonds to Au and Ga) and η = 0.", "By Löwdin's projections in the DFT code, Au's d orbitals hold 9.63 electrons, and dxy + dx²−y² − (dxz + dyz)/2 − dz² is +0.01, with z along the axis of Vzz. These counts move charge from anions to cations, so they compare only between sites with like neighbours, and to about 0.03 electron. A positive imbalance makes Vzz more positive, but uneven p orbitals, which aren't counted, often outweigh it.", "The isomer shift is against a source in Pt, from the density at the nucleus by a straight line that is fitted to the measured shifts of 12 sites. It misses those by nearly a fifth of their range, so the shift isn't given as a value."]}, "run_times": {"this_property": ["r²SCAN single point with electric field gradients (10 atoms, 2,527 k-points): 29 s on 4 vCPUs (Intel Xeon).", "r²SCAN single point with electric field gradients on a coarser k-mesh as a check (10 atoms, 1,350 k-points): 57 s on 4 vCPUs (Intel Xeon).", "r²SCAN single point (10 atoms, 576 k-points): 26 s on 4 vCPUs (AMD EPYC).", "Together these used 7.5 vCPU-minutes."]}}